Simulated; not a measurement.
{"formula": "RbCrV2O7", "space_group": "P2/c", "property": "surface energy and band edges", "of": {"face": "(2 1 0)", "termination": "2 O, with O at 0.35 Å beneath it as cut"}, "method": {"name": "r²SCAN+U (U = 1 eV on Cr and 1 eV on V) on a slab, with HSE06 for the band edges that are marked so", "program": "dft", "known_error": "Magnets with a gap are untested, and on ten faces of other crystals ionisation energies were on average 0.8 eV too low in r²SCAN and 0.4 eV off in HSE06, and up to 1.7 and 1.1 too low. No slab in those tests had a U."}, "notes": ["The slab was started in the crystal's magnetic order, and no other was tried at the face.", "The band edges are the crystal's own, and leave out the face's states in the gap.", "The moments are sizes, for each element's outermost atoms, however deep those lie. Each is within a sphere whose radius is about 0.4 of its atom's shortest bond, so a change in that bond at the face changes the value by that alone.", "With a U, the d or f electrons at a face may have several states, and no other was sought.", "The slab is bare and stoichiometric. A learned potential (PET-OMat) chose its cut and starting positions, from which r²SCAN+U relaxed it, with its middle held. A reconstruction may have been missed.", "The remaining notes are on the crystal's structure and ground state.", "In our tests on oxides, the gap in r²SCAN with a U missed measured ones by 0.5 eV on average, and was about as often too wide as too narrow.", "r²SCAN+U can choose the wrong magnetic order, or give one to a crystal that really has none."], "caution": "The crystal's structure or ground state is in some doubt; see the notes after the results.", "values": {"surface_energy_J_per_m2": 0.72, "ionisation_energy_eV": 6.8, "electron_affinity_eV": 4.93, "ionisation_energy_hse06_eV": 7.7, "electron_affinity_hse06_eV": 4.58, "gap_at_face_eV": 1.46, "filled_surface_states_above_valence_top_eV": 0.41, "tensile_surface_stress_averaged_over_directions_N_per_m": 0.7, "outer_atoms_move_out_from_slab_middle_A": {"O": {"least": 0.01, "greatest": 0.53}}, "moment_within_spheres_of_topmost_atoms_μB": {"Cr": 2.32}, "their_moment_within_spheres_in_the_crystal_μB": {"Cr": 2.38}}, "structure": {"cell": {"a": 8.411, "b": 4.868, "c": 6.865, "beta": 101.07}, "sites": [["Rb", "2e", 0, 0.3911, 0.25], ["Cr", "2b", 0.5, 0.5, 0], ["V", "4g", 0.3305, 0.0036, 0.1239], ["O", "2f", 0.5, 0.7144, 0.25], ["O", "4g", 0.1543, 0.1231, 0.6219], ["O", "4g", 0.2966, 0.3219, 0.0214], ["O", "4g", 0.3886, 0.1593, 0.3882]], "relaxed_in": "r²SCAN+U (U = 1 eV on Cr and 1 eV on V)", "starting_structure": "a calculated one from the Materials Project", "slab": {"atoms": 132, "thickness_A": 18.9, "surface_cell": {"a": 6.86, "b": 12.87, "gamma": 97.2}}}, "ground_state": {"method": "r²SCAN+U", "program": "dft", "energy_above_hull_meV_per_atom": 4, "magnetic_order": "ferromagnetic", "kind_of_order_is_decided_in_this_method": false}, "notes_on_the_results": {"notes": ["The cut breaks 13.7 Rb–O (2.91 to 3.42 Å), 6.8 V–O (2.07 to 2.50 Å) and 4.6 Cr–O (1.95 to 1.99 Å) bonds per nm², for the two new faces together.", "The remaining notes are on the crystal's structure and ground state.", "The magnetic order is undecided, since the lowest states are too close to rank with confidence."]}, "run_times": {"this_property": ["The learned potential PET-OMat, first guess at the structure, which DFT may not use (22 atoms): 8 s on 4 vCPUs (AMD EPYC).", "The learned potential PET-OMat, screening and relaxations of candidate slabs, 4 runs: from 2.9 min (at most 96 atoms, 1 face) to 10 min (at most 96 atoms, 15 faces) on 16 vCPUs (AMD EPYC), summing to 25 min.", "r²SCAN+U relaxation in a fixed cell, 6 runs (spin-polarised, cell with vacuum): from 86 s (88 atoms, 6 k-points, 5 steps) to 5.0 min (132 atoms, 6 k-points, 8 steps) on 16 vCPUs (AMD EPYC), summing to 17 min.", "r²SCAN+U single point, 12 runs (spin-polarised): from 7 s (22 atoms, 48 k-points) to 2.2 min (132 atoms, 6 k-points, cell with vacuum) on 16 vCPUs (AMD EPYC), summing to 13 min.", "r²SCAN+U single point with band energies, 4 runs (spin-polarised): from 10 s (22 atoms, 45 k-points, bands at 1 k-point) to 4.8 min (132 atoms, 6 k-points, bands at 17 k-points, cell with vacuum) on 16 vCPUs (AMD EPYC), summing to 13 min.", "HSE06 single point with band energies (22 atoms, 45 k-points, bands at 8 k-points, spin-polarised): 58 s on 16 vCPUs (AMD EPYC).", "HSE06 single point, 3 runs (88 atoms, spin-polarised, cell with vacuum): from 4.1 min to 9.2 min (both of those: 4 k-points) on 16 vCPUs (AMD EPYC), summing to 18 min.", "Together these used 23 vCPU-hours.", "These runs were for 3 cuts of its faces together."]}}